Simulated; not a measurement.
{"formula": "La3Al2MoO9", "space_group": "P-3m1", "property": "relaxed structure and formation energy", "method": {"name": "r²SCAN+U (U = 2.7 eV on Mo)", "program": "our DFT code", "known_error": "On oxides and halides with a U in our tests, it missed measured formation enthalpies by 0.03 eV per atom and volumes by 1% on average. Its competing phases and elements may have used any of our builds. Put on one zero, their energies agreed within 0.13 meV per atom in nine of ten, but about one magnetic run in fifty ended in another state."}, "notes": ["A learned potential took the relaxation's first steps, and DFT finished it. No distortion of lower symmetry was looked for, except any that an order of spins or orbitals brings, so the crystal may be unstable against one.", "The hull is built from a list of measured and predicted phases of these elements, in the same method. Most of those were relaxed by a learned potential and then loosely by DFT, which in a few left the potential's cell as it was.", "The energies of the metals with a U, and of O₂, F₂ and Cl₂, each have a shift that is fitted to measured formation enthalpies.", "A label such as La1 counts that element's sites, in the structure's order.", "The formation energy is relative to double hcp La, fcc Al, Mo's fitted energy and O₂'s fitted energy.", "Our list of phases has no other structure of this formula, so none was compared.", "In r²SCAN+U, our DFT code puts Mo₂O₃, of which our lists have no measured sample, 0.2 eV per Mo below a mixture of Mo and MoO₂, with the metal at its fitted energy. VASP, whose U acts on other orbitals, puts it 0.1 eV above. So the energy of a reaction in which trivalent Mo changes its valence is unsure by a few tenths of an eV per Mo, which can bear on the energy above the hull. The U also works against Mo–Mo bonds, and removes the pairs of MoO₂'s measured structure.", "Its gap is called direct or indirect in the zone of the magnetic cell, which is twice as large as the crystal's primitive cell and folds its bands.", "The gap in r²SCAN+U may be too narrow, but a U on Mo or W can also open a gap in a crystal that is really a metal.", "r²SCAN+U can choose the wrong magnetic order, or give one to a crystal that really has none."], "caution": "Some of these results are doubtful; see the notes after them.", "structure": {"cell": {"a": 5.455, "c": 6.795}, "sites": [["La", "1a", 0, 0, 0], ["La", "2d", "1/3", "2/3", 0.3219], ["Al", "2d", "1/3", "2/3", 0.8408], ["Mo", "1b", 0, 0, 0.5], ["O", "3e", 0.5, 0, 0], ["O", "6i", 0.1729, 0.8271, 0.683]], "relaxed_in": "r²SCAN+U (U = 2.7 eV on Mo)", "before_relaxation": {"source": "a calculated one from the Alexandria database", "space_group": "P-3m1", "cell": {"a": 5.485, "c": 6.911}, "sites": [["La", "1a", 0, 0, 0], ["La", "2d", "1/3", "2/3", 0.3126], ["Al", "2d", "1/3", "2/3", 0.8395], ["Mo", "1b", 0, 0, 0.5], ["O", "3e", 0.5, 0, 0], ["O", "6i", 0.1719, 0.8281, 0.687]]}}, "values": {"formation_energy_eV_per_atom": -3.383, "energy_above_hull_meV_per_atom": 73, "band_gap_eV": 1.73, "gap_is_direct": false, "least_direct_gap_eV": 2.09, "density_g_per_cm3": 6.74, "volume_Å3_per_atom": 11.67, "magnetic_order": "antiferromagnetic", "kind_of_order_is_decided_in_this_method": true, "net_moment_μB_per_formula_unit": 0.0, "dimensions_of_bonding": 3, "is_polar": false, "nearest_neighbours_Å": {"Al–O": 1.86, "Mo–O": 2.05, "La–O": 2.7}, "neighbours": {"La1": "12 O (6 at 2.70 and 6 at 2.73 Å) [LaO₁₂ cuboctahedron]", "La2": "12 O (3 at 2.70, 6 at 2.73 and 3 at 2.88 Å) [LaO₁₂ cuboctahedron]", "Al": "6 O (3 at 1.86 and 3 at 1.91 Å) [AlO₆ octahedron]", "Mo": "6 O at 2.05 Å [MoO₆ octahedron]", "O1": "2 Al at 1.91 Å (180° apart) and 4 La (2 at 2.70 and 2 at 2.73 Å)", "O2": "1 Al at 1.86 Å, 1 Mo at 2.05 Å (Al–O–Mo 178°) and 4 La (1 at 2.70, 2 at 2.73 and 1 at 2.88 Å)"}, "shortest_distances_of_other_pairs_Å": {"La–Al": 3.27, "La–Mo": 3.37, "Al–Al": 3.82, "La–La": 3.83, "Al–Mo": 3.91}, "lowest_mixture_of_other_formulas": [{"formula": "LaAlO3", "space_group": "R-3c", "share_of_atoms": 0.667, "formation_energy_eV_per_atom": -3.706, "structure_is_from": "the Materials Project"}, {"formula": "LaMoO3", "space_group": "Pnma", "share_of_atoms": 0.333, "formation_energy_eV_per_atom": -2.956, "structure_is_by_analogy": true}], "energy_above_that_mixture_meV_per_atom": 73}, "notes_on_the_results": {"notes": ["Through its 12 O, La1 shares faces with 6 La, 6 Al and 2 Mo, and corners with 12 La. Through its 12 O, La2 shares faces with 6 La, 5 Al and 3 Mo, and corners with 12 La. Through its 6 O, Al shares faces with 8 La, and corners with 3 Al (Al–O–Al 180°) and 3 Mo. Through its 6 O, Mo shares faces with 8 La, and corners with 6 Al.", "A non-collinear magnetic order, of which none was calculated, is likely to be lower.", "Occupations of the d shells' natural orbitals, out of 1 for each spin, with U = 2.7 eV on Mo: Mo, majority 0.96, 0.95 × 2, 0.30 × 2 and minority 0.27 × 2, 0.14 × 3."]}, "run_times": {"relaxation_and_ground_state": ["The learned potential PET-MAD, first guess at the structure, which DFT may not use (15 atoms): 11 s on 4 vCPUs (Intel Xeon).", "Our DFT code, r²SCAN+U single point, 3 runs (spin-polarised): from 10 s (15 atoms, 72 k-points, light settings) to 35 s (30 atoms, 36 k-points, light settings) on 4 vCPUs, summing to 57 s.", "Our DFT code, r²SCAN+U single point, 4 runs (spin-polarised): from 8 s (30 atoms, 36 k-points, light settings) to 18 s (30 atoms, 144 k-points) on 16 vCPUs (AMD EPYC), summing to 48 s.", "Our DFT code, r²SCAN+U relaxation (15 atoms, 72 k-points, spin-polarised, 7 steps): 14 s on 16 vCPUs (AMD EPYC).", "Our DFT code, r²SCAN+U single point (15 atoms, 72 k-points, light settings): 7 s on 4 vCPUs (AMD EPYC).", "Our DFT code, r²SCAN+U single point with band energies, 2 runs (30 atoms, 144 k-points, spin-polarised): 26 s (bands at 26 k-points) and 43 s (bands at 67 k-points) on 16 vCPUs (AMD EPYC).", "Together these used 40 vCPU-minutes."]}}